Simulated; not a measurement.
{"formula": "ZrTiO4", "space_group": "P2/c", "property": "core-level shift in X-ray photoemission", "of": {"line": "Ti 2p", "reference": "titanium, in space group 194"}, "method": {"name": "r²SCAN without spin–orbit coupling, with a core electron taken out of one atom in a supercell of 48 atoms, and the valence electrons relaxed (ΔSCF). Our own script subtracts the reference crystal's result", "program": "VASP 6.6.1, with our DFT code and pydefect 0.10.1 for a charged supercell's images", "known_error": "In our tests on 16 lines of oxides with a gap, 11 shifts were 0.4 to 1.5 eV above the measured ones, by 1.1 on average, and the others, which were Ti's and those of the narrow-gap Bi₂O₂Se, were up to 0.8 below them."}, "notes": ["The hole leaves the supercell charged. The screening part includes a correction of +0.46 eV for its periodic images, with the electrons' permittivity of 5.4 to 6.1 that our DFT code gives in r²SCAN.", "Counted from the valence band's top, as the known error's measurements of such crystals are too, a shift tells as much of that top as of the atom's charge. Counted from the Fermi level, as most spectra are, the line would lie higher by up to that top's real distance from the conduction band. The top is r²SCAN's, whose error differs between kinds of state, so a small shift between two crystals with unlike tops may be the functional's.", "A positive shift is a higher binding energy than the reference's. The initial-state part is from the level's depth in the ground state, and the screening part is positive where the hole is screened less well than in the reference. Satellites, vibrations and surfaces are left out.", "The level's depth is from the crystal's own cell, and the screening part from two runs of the supercell with the same settings, with the hole and without. There the hole's atom is a species of its own, and the others may have softer PAW files.", "The reference was calculated at its measured structure.", "The remaining notes are on the crystal's structure and ground state.", "In a wide-gap oxide of Ti, V, Nb, Ta, Mo or W, the gap in r²SCAN is typically 0 to 15% below the measured edge of absorption, by our tests."], "structure": {"cell": {"a": 4.901, "b": 5.186, "c": 5.047, "beta": 97.34}, "sites": [["Zr", "2e", 0, 0.237, 0.25], ["Ti", "2f", 0.5, 0.6948, 0.25], ["O", "4g", 0.239, 0.0776, 0.5915], ["O", "4g", 0.2558, 0.4355, 0.9941]], "relaxed_in": "r²SCAN", "starting_structure": "a calculated one from the Alexandria database"}, "values": {"binding_energy_from_the_valence_band_top_eV": 455.11, "binding_energy_shift_eV": 1.31, "initial_state_part_eV": -0.57, "screening_part_eV": 1.87, "counted_from": "the valence band's top", "reference_counted_from": "the Fermi level"}, "ground_state": {"method": "r²SCAN", "program": "our DFT code", "energy_above_hull_meV_per_atom": 5, "magnetic_order": "none"}, "run_times": {"this_property": ["Our DFT code, r²SCAN DFPT permittivity and Born charges with their ground state (12 atoms, 90 k-points, further k-points of its own for the field's response): 7 s on 16 vCPUs (AMD EPYC).", "pydefect, image-charge correction: 1 s on 4 vCPUs (Intel Xeon).", "Its runs, timed or not, include those on its reference."]}}